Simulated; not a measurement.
{"formula": "NiRh4Ir7", "space_group": "P-1", "property": "orbital make-up of the electronic states", "method": {"name": "r²SCAN, with Löwdin's projections of the states", "program": "our DFT code", "known_error": "In our tests on 61 crystals, our DFT code and VASP agreed within 0.05 eV on a centre and 1 point on a share nine times in ten, but another choice of orbitals often changes a share by 10 to 60% of itself, and typically moves a centre by 0.1 eV, or by 0.3 for an early metal's d and 0.7 for a metal's p."}, "notes": ["Our DFT code projects the states on free atoms' orbitals, made orthogonal by Löwdin's method, and our own script averages over energy, so counts and shares are approximate.", "A shell's centre is the mean energy of the middle 80% of its filled states, over all its element's atoms, and its marks are the means around their 10% and 90% points. Its count includes its share of the bonds, so a formally empty shell has one too.", "Energies are from the Fermi level, and states are counted down to −12 eV. A shell may have gaps between its marks, so its centre is a mean and needn't be a level. Weight in a distant band can pull a mark far out, and the centre too.", "Densities of states are of both spins, and are converged to about 5%, except beside narrow peaks and in dips. Those at the Fermi level are averaged over about 0.1 eV, so beside a steep edge they take in its tail.", "The rest of the states lies in shells that aren't named, such as most elements' outer s, or in no orbital, as between the atoms. Most metals' empty p shells aren't projected on, so their neighbours' counts and shares take in part of that weight.", "These states are calculated without spin–orbit coupling, which would split Ir 5d.", "The remaining notes are on the crystal's structure and ground state.", "r²SCAN can give a metal moments that are too large, or that the real one lacks, and can choose the wrong order."], "values": {"filled_shells": {"Ni 3d": {"electrons_per_atom": 8.7, "centre_eV": -2.28, "lower_mark_eV": -4.5, "upper_mark_eV": -0.6}, "Rh 4d": {"electrons_per_atom": 8.2, "centre_eV": -3.28, "lower_mark_eV": -6.2, "upper_mark_eV": -0.7}, "Ir 5d": {"electrons_per_atom": 7.8, "centre_eV": -3.86, "lower_mark_eV": -6.5, "upper_mark_eV": -0.9}}, "states_at_the_fermi_level_per_eV_per_atom": 1.15, "mean_states_per_eV_per_atom_in_ranges_from_the_fermi_level": {"−1.5 to 0 eV": 1.08, "−0.3 to 0 eV": 1.17, "0 to 0.3 eV": 1.12, "0 to 1.5 eV": 1.05}, "shares_at_the_fermi_level_percent": {"Ir 5d": 51, "Rh 4d": 35, "Ni 3d": 9, "the rest": 5}, "states_at_the_fermi_level_per_eV_per_atom_of_its_element": {"Ni 3d": 1.22, "Rh 4d": 1.21, "Ir 5d": 0.99}}, "structure": {"cell": {"a": 4.662, "b": 5.401, "c": 6.771, "alpha": 90.06, "beta": 76.62, "gamma": 89.94}, "sites": [["Ni", "1a", 0, 0, 0], ["Rh", "2i", 0.2235, 0.4994, 0.3292], ["Rh", "2i", 0.2775, 0.2483, 0.6703], ["Ir", "1c", 0, 0.5, 0], ["Ir", "2i", 0.2201, 0.0012, 0.3313], ["Ir", "2i", 0.2748, 0.7546, 0.6705], ["Ir", "2i", 0.4963, 0.7531, 0.9984]], "relaxed_in": "r²SCAN", "starting_structure": "a calculated one from the Alexandria database"}, "ground_state": {"method": "r²SCAN", "program": "our DFT code", "energy_above_hull_meV_per_atom": 51, "magnetic_order": "ferromagnetic"}, "notes_on_the_results": {"notes": ["Within 1.5 eV of the Fermi level the density of states, per eV and atom and averaged over about 0.1 eV, is highest (1.38) at +0.80 eV. Within 1.5 eV of the Fermi level it is lowest (0.30) at the upper end of that range."]}, "run_times": {"this_property": ["Our DFT code, r²SCAN single point with density of states (12 atoms, 336 k-points, 1,800-point k-mesh for the density of states, spin-polarised): 6.0 min on 16 vCPUs (AMD EPYC)."]}}